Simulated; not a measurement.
{"title": "First ligand exchange, on Si(111), with one OH on each top Si atom: MoO₂Cl₂ binds at O–H and loses Cl as HCl", "sort": "first ligand exchange", "process": "Steps of this sort occur in a precursor's half-cycle of atomic layer deposition. These molecules and this surface are one of many combinations that were calculated for comparison, and need not be a working process.", "equation": "O–H* + MoO₂Cl₂ → O–MoO₂Cl* + HCl", "notation": "A star marks what is bound to the surface.", "surface": "Si(111), with one OH on each top Si atom", "molecules": ["MoO₂Cl₂, dichlorodioxomolybdenum", "HCl, hydrogen chloride"], "series": [{"series": "on several surfaces: MoO₂Cl₂ binds at X–H and loses Cl as HCl", "what_changes": "the surface", "here": "Si(111), with one OH on each top Si atom"}], "method": {"slab": "The slab was cut from the bulk crystal, with 3 bilayers and an H-capped back. The lowest bilayer and its H are held. The best arrangements from annealing with the learned potential PET-MAD-S were at most 0.01 eV lower in DFT. The cell has r²SCAN+rVV10's own lattice constants. The full, ordered layer is an idealised ending. For this record DFT relaxed all but the 27 held atoms of the slab's 81 (Si₅₄H₁₈O₉), in a periodic cell of 11.53 by 11.53 Å at 120° (1.15 nm²) that is 27.5 Å high.", "dft": "Plane-wave PAW DFT in our DFT code, with a cutoff of 540 eV (around which the plane waves fade out), a 2×2 mesh of k-points shifted from Γ by 0.5 and 0.5 of a step, Gaussian smearing of 0.01 eV and a dipole correction. Each gas is one molecule in a box, at the same cutoff. Structures were converged on r²SCAN+rVV10's own forces, to 0.03 eV/Å unless a doubt says otherwise, by our optimiser, in which a learned potential only chooses the next point. Each energy is then a single point with a search for lower electronic states, magnetic ones included. The values in HSE06-D3(BJ), rev-vdW-DF2 and RPBE are such single points on r²SCAN+rVV10's structures, and not those methods' own minima or saddles. RPBE has no dispersion term, so can put a state that dispersion binds, as it does a large adsorbed molecule, far too high.", "search": "Paths were searched with the potential PET-MAD (PET-MAD-S 1.6, learned from r²SCAN without spin), with D3(BJ) added. From 4 choices of reacting atoms it relaxed 224 poses with the bonds half made, tried to climb from 32 of them to saddles, and drove the bonds from 20 other starts, and found 48 paths, repeats included. The choices were of these sorts: at an OH bonded to one Si, with that group's own hydrogen; at an OH bonded to one Si, with that group's own hydrogen, from a start that also touches an OH bonded to one Si. A second learned potential made 171 further searches for saddles and relaxed 200 poses of the adsorbed gas. The path that is given began as the second potential's proposal. 10 of the lowest paths were then tried in DFT. The record gives one that runs downhill from the gas if there is one, and otherwise the lowest, preferring those without side reactions. Each saddle has a negative curvature in DFT, and was followed down on both sides. A lower path, or another reaction altogether, may exist. Any barrier between the gas and the path's start wasn't searched for in DFT.", "clusters": "A value “on a cluster” is the slab's in HSE06-D3(BJ), plus the named method's less HSE06-D3(BJ)'s on H4Cl2MoO3Si, which is cut from each structure around the reacting atoms, with H on its 3 cut bonds. A gas is its own cluster. Those runs are our DFT code's, all-electron and scalar-relativistic, with the functionals in x2c-TZVPPall with added diffuse functions, and with no counterpoise correction. CCSD(T) is on restricted Hartree–Fock orbitals, with a frozen core and frozen natural orbitals, in x2c-TZVPPall, and MP2 adds the step to x2c-QZVPPall with diffuse functions, without extrapolating. Whatever the cluster leaves out, such as most of a molecule's binding by dispersion, stays the hybrid's. As a test of the cut, the change from r²SCAN+rVV10 to HSE06-D3(BJ) in the barrier differs by 0.00 eV between cluster and slab, or 0% of that value.", "zero_point_terms": "They are harmonic, from the vibrations of 8 atoms at and around the reacting bonds, with all the others held. Each is for r²SCAN+rVV10's own states, and needn't suit a method whose value is between others.", "warnings": "The optimiser's points go through the program's interface for dynamics, which can warn of a trajectory's energy whenever the search jumps to an unrelated structure. A real change of electronic state at a given structure shows against its single point, and is then listed as a doubt."}, "known_errors": ["This sort of step missed our check against measurements. Against 4 measured apparent activation energies, of silanes with silica's OH and of water with Al–CH₃, with zero-point terms added, r²SCAN+rVV10 was off by 0.27 eV on average (31% of their mean size), and too low in 2. On the same structures the error was 0.26 eV (30%) in HSE06-D3(BJ), 0.28 eV (33%) in rev-vdW-DF2, 0.48 eV (56%) in RPBE. Of 5 differences over 0.3 eV between those cases, r²SCAN+rVV10 had the right sign in 3, and was off by 0.45 eV (55%) on average. One reference was measured in supercritical CO₂, and one is our slope through two measured rates. No barrier of a metal precursor, or on a nitride, was checked. As a rough test of energies, one molecule's ligand exchanges in r²SCAN+rVV10 released this share of a whole cycle's measured heat, which includes the film's condensation: 72% for Al₂O₃.", "In 97 random steps of this kind, searched with one potential, a second search with twice the tries found a path more than 0.1 eV lower, or one with no barrier, in 16, where barriers averaged 0.9 eV. Three slower ones hadn't ended, and neither search can find a mechanism that wasn't among its routes.", "On our structures, mostly of non-metals, VASP's single points repeated 133 of r²SCAN+rVV10's barriers to 0.008 eV on average (1% of their mean size), and 159 reaction energies to 0.012 eV (1%). A finer k-mesh moved such values by under 0.01 eV on average (under 1%), and by 0.17 eV at most.", "Energies are electronic ones, extrapolated to no smearing, with no zero-point, thermal or entropy terms and no spin–orbit coupling. They hold for this slab and coverage, and the slab's size wasn't varied for this case."], "reacting_bonds": {"site_and_mechanism": "at an OH bonded to one Si, with that group's own hydrogen", "bonds_to_form": ["H73–Cl86", "Mo82–O72"], "bonds_to_break": ["O72–H73"], "bonds_free_to_break_or_stay": ["Mo82–Cl86"]}, "outcome": "One saddle was found on the path.", "values": [{"quantity": "barrier", "definition": "The energy of the saddle less that of the adsorbed complex. The path itself starts 0.04 eV above the latter, and no barrier between those two was calculated.", "eV": {"r²SCAN+rVV10": 0.86, "CCSD(T) on a cluster": 0.93, "HSE06-D3(BJ)": 0.89, "rev-vdW-DF2": 0.81, "RPBE": 0.83, "ωB97M-V on a cluster": 0.98}, "agreement": "The slab's 3 methods with dispersion span 0.08 eV, or 9% of r²SCAN+rVV10's value.", "zero_point_term_to_add_eV": {"r²SCAN+rVV10": -0.16}}, {"quantity": "saddle's energy from the gas", "definition": "The energy of the saddle less that of the reactants apart. It's negative where the saddle lies below the gas's level.", "eV": {"r²SCAN+rVV10": -0.1, "CCSD(T) on a cluster": null, "HSE06-D3(BJ)": -0.12, "rev-vdW-DF2": -0.03, "RPBE": 1.07, "ωB97M-V on a cluster": -0.07}, "agreement": "The slab's 3 methods with dispersion agree on the sign, and span 0.09 eV. RPBE, without dispersion, has the opposite sign to r²SCAN+rVV10.", "zero_point_term_to_add_eV": {"r²SCAN+rVV10": -0.11}}, {"quantity": "reverse barrier", "definition": "The energy of the saddle less that of the path's end.", "eV": {"r²SCAN+rVV10": 0.66, "CCSD(T) on a cluster": 0.78, "HSE06-D3(BJ)": 0.73, "rev-vdW-DF2": 0.67, "RPBE": 0.72, "ωB97M-V on a cluster": 0.83}, "agreement": "The slab's 3 methods with dispersion span 0.07 eV, or 11% of r²SCAN+rVV10's value.", "zero_point_term_to_add_eV": {"r²SCAN+rVV10": -0.06}}, {"quantity": "largest rise", "definition": "Each method's own largest rise from one state to a later one, between the reactants and the products, among the states that it calculated. In r²SCAN+rVV10 it's from the adsorbed complex to the saddle.", "eV": {"r²SCAN+rVV10": 0.86, "CCSD(T) on a cluster": 0.93, "HSE06-D3(BJ)": 0.89, "rev-vdW-DF2": 0.81, "RPBE": 1.07, "ωB97M-V on a cluster": 0.98}, "agreement": "The slab's 3 methods with dispersion span 0.08 eV, or 9% of r²SCAN+rVV10's value.", "zero_point_term_to_add_eV": {"r²SCAN+rVV10": -0.16}}, {"quantity": "adsorption energy", "definition": "The energy of the adsorbed complex less that of the reactants apart. It's negative where the gas binds, before it reacts. Only places near the reacting sites were searched.", "eV": {"r²SCAN+rVV10": -0.97, "CCSD(T) on a cluster": null, "HSE06-D3(BJ)": -1.01, "rev-vdW-DF2": -0.84, "RPBE": 0.25, "ωB97M-V on a cluster": -1.04}, "agreement": "The slab's 3 methods with dispersion agree on the sign, and span 0.17 eV, or 18% of r²SCAN+rVV10's value. RPBE, without dispersion, has the opposite sign to r²SCAN+rVV10.", "zero_point_term_to_add_eV": {"r²SCAN+rVV10": 0.04}}, {"quantity": "reaction energy", "definition": "The energy of the products apart less that of the reactants apart. It's negative where the step releases energy. The surface after was relaxed from this path's end, and may not be in its lowest form.", "eV": {"r²SCAN+rVV10": -0.39, "CCSD(T) on a cluster": null, "HSE06-D3(BJ)": -0.52, "rev-vdW-DF2": -0.38, "RPBE": 0.16, "ωB97M-V on a cluster": -0.55}, "agreement": "The slab's 3 methods with dispersion agree on the sign, and span 0.14 eV, or 36% of r²SCAN+rVV10's value. RPBE, without dispersion, has the opposite sign to r²SCAN+rVV10.", "zero_point_term_to_add_eV": {"r²SCAN+rVV10": -0.11}}, {"quantity": "reaction energy before anything leaves", "definition": "The energy of the path's end less that of the reactants apart.", "eV": {"r²SCAN+rVV10": -0.77, "CCSD(T) on a cluster": null, "HSE06-D3(BJ)": -0.86, "rev-vdW-DF2": -0.7, "RPBE": 0.36, "ωB97M-V on a cluster": -0.89}, "agreement": "The slab's 3 methods with dispersion agree on the sign, and span 0.16 eV, or 21% of r²SCAN+rVV10's value. RPBE, without dispersion, has the opposite sign to r²SCAN+rVV10.", "zero_point_term_to_add_eV": {"r²SCAN+rVV10": -0.05}}, {"quantity": "desorption energy of what leaves", "definition": "The energy of the products apart less that of the path's end. It includes the surface's relaxation afterwards, and no barrier to it was searched for.", "eV": {"r²SCAN+rVV10": 0.37, "CCSD(T) on a cluster": null, "HSE06-D3(BJ)": 0.34, "rev-vdW-DF2": 0.32, "RPBE": -0.2, "ωB97M-V on a cluster": 0.35}, "agreement": "The slab's 3 methods with dispersion agree on the sign, and span 0.05 eV, or 14% of r²SCAN+rVV10's value. RPBE, without dispersion, has the opposite sign to r²SCAN+rVV10.", "zero_point_term_to_add_eV": {"r²SCAN+rVV10": -0.06}}], "rate_constants": {"about": "log₁₀ of rates in s⁻¹ over one saddle at one site, by harmonic transition-state theory. Each takes its method's energies, and r²SCAN+rVV10's quantum vibrations of the atoms that the zero-point terms cover, with those under 50 cm⁻¹ raised to that. The spread is that of the methods with dispersion. It isn't the whole error, since tunnelling, other paths, anharmonic motion and the other atoms' entropy are left out. None is given where a barrier is too low for the theory, or from a molecule that the method binds by under 3kT. They haven't been checked against measurements, and aren't rates of growth or etching.", "tables": [{"of": "From the gas over the saddle. It's for a free site and an ideal gas at 1 Torr, and holds while adsorbed molecules mostly desorb again. None is given where they would mostly fill the site.", "rates": [{"celsius": 100, "log10_per_second": {"r²SCAN+rVV10": 2.3, "HSE06-D3(BJ)": 2.6, "rev-vdW-DF2": 1.4, "RPBE": -13.6, "ωB97M-V on a cluster": null}}, {"celsius": 200, "log10_per_second": {"r²SCAN+rVV10": 1.8, "HSE06-D3(BJ)": 2.1, "rev-vdW-DF2": 1.1, "RPBE": -10.7, "ωB97M-V on a cluster": 1.5}, "spread_in_decades": 1.0}, {"celsius": 300, "log10_per_second": {"r²SCAN+rVV10": 1.6, "HSE06-D3(BJ)": 1.7, "rev-vdW-DF2": 0.9, "RPBE": -8.8, "ωB97M-V on a cluster": 1.2}, "spread_in_decades": 0.8}, {"celsius": 400, "log10_per_second": {"r²SCAN+rVV10": 1.4, "HSE06-D3(BJ)": 1.5, "rev-vdW-DF2": 0.8, "RPBE": -7.4, "ωB97M-V on a cluster": 1.1}, "spread_in_decades": 0.7}]}, {"of": "From the adsorbed complex over the saddle. The molecule can desorb instead, so this doesn't rank gases by how readily they react.", "rates": [{"celsius": 100, "log10_per_second": {"r²SCAN+rVV10": 3.2, "CCSD(T) on a cluster": null, "HSE06-D3(BJ)": 2.8, "rev-vdW-DF2": 3.9, "RPBE": null, "ωB97M-V on a cluster": 1.7}}, {"celsius": 200, "log10_per_second": {"r²SCAN+rVV10": 5.3, "CCSD(T) on a cluster": null, "HSE06-D3(BJ)": 5.0, "rev-vdW-DF2": 5.9, "RPBE": null, "ωB97M-V on a cluster": 4.1}}, {"celsius": 300, "log10_per_second": {"r²SCAN+rVV10": 6.6, "CCSD(T) on a cluster": null, "HSE06-D3(BJ)": 6.4, "rev-vdW-DF2": 7.1, "RPBE": null, "ωB97M-V on a cluster": 5.6}}, {"celsius": 400, "log10_per_second": {"r²SCAN+rVV10": 7.6, "CCSD(T) on a cluster": null, "HSE06-D3(BJ)": 7.4, "rev-vdW-DF2": 8.0, "RPBE": null, "ωB97M-V on a cluster": 6.7}}]}, {"of": "Backwards from the path's end over the saddle. The molecule can desorb instead, so this doesn't rank gases by how readily they react.", "rates": [{"celsius": 100, "log10_per_second": {"r²SCAN+rVV10": 4.5, "CCSD(T) on a cluster": null, "HSE06-D3(BJ)": 3.5, "rev-vdW-DF2": 4.4, "RPBE": null, "ωB97M-V on a cluster": 2.3}}, {"celsius": 200, "log10_per_second": {"r²SCAN+rVV10": 6.2, "CCSD(T) on a cluster": null, "HSE06-D3(BJ)": 5.5, "rev-vdW-DF2": 6.2, "RPBE": null, "ωB97M-V on a cluster": 4.5}}, {"celsius": 300, "log10_per_second": {"r²SCAN+rVV10": 7.4, "CCSD(T) on a cluster": null, "HSE06-D3(BJ)": 6.8, "rev-vdW-DF2": 7.3, "RPBE": null, "ωB97M-V on a cluster": 6.0}}, {"celsius": 400, "log10_per_second": {"r²SCAN+rVV10": 8.2, "CCSD(T) on a cluster": null, "HSE06-D3(BJ)": 7.7, "rev-vdW-DF2": 8.2, "RPBE": null, "ωB97M-V on a cluster": 7.0}}]}]}, "notes": ["A separate search over sites and conformers found no product of this equation alone that lies more than 0.05 eV below this path's.", "CCSD(T) on a cluster gave no energy for the arriving gas and the surface after the step. Its T₁ diagnostic of 0.025 is too large for one reference to be trusted."], "states": {"about": "All of these are r²SCAN+rVV10's, unless a key names another method. An atom's number is its place in the cell, and a bonded neighbour is any atom within about 1.3 times the sum of the covalent radii, which at a saddle can be a mere contact. Energies count from the surface before the step, with any arriving gas far away. An imaginary wavenumber is from DFT's curvature along a direction that the optimiser's model gave, so its size is a lower limit. Stiff vibrations are the harmonic ones above 1300 cm⁻¹, of the atoms around the reacting bonds alone. Bader's charges are left out where their basins were doubtful, and on a slab with covalent bonds between like atoms, where their signs can mislead. Löwdin's are on another scale, and are too positive by the electrons that their orbitals miss, as their mean shows. A slab's gap and edges are those of the whole thin slab at its k-points, surface states and underside included, so they aren't the material's own. Those points omit Γ, so they can overstate even the slab's gap, and serve only to compare states. Where a molecule has no bound empty level, its LUMO is a state of its box. The dipole is the whole cell's, and is positive where its positive end is on top.", "in_order": [{"state": "the surface before the step", "is": "a minimum", "lengths_Å": {"O72–H73": 0.96}, "stiff_vibrations_per_cm": [3800], "bonded_neighbours_Å": {"O72": "H73 0.96, Si50 1.67", "H73": "O72 0.96"}, "loewdin_charges_e": {"O72": -0.75, "H73": 0.43, "mean of all atoms": 0.04}, "gap_eV": {"r²SCAN+rVV10": 1.3, "HSE06-D3(BJ)": 1.74}, "band_edges_from_the_vacuum_eV": {"r²SCAN+rVV10": {"highest_filled": -4.54, "lowest_empty": -3.24}, "HSE06-D3(BJ)": {"highest_filled": -4.88, "lowest_empty": -3.15}}, "dipole_e_Å": 0.24}, {"state": "the arriving gas", "is": "a molecule of MoO₂Cl₂", "lengths_Å": {"Mo82–Cl86": 2.25}, "bonded_neighbours_Å": {"Mo82": "O83 1.68, O84 1.68, Cl86 2.25, Cl85 2.25", "Cl86": "Mo82 2.25"}, "loewdin_charges_e": {"Mo82": 1.56, "Cl86": -0.27, "mean of all atoms": 0.04}, "homo_lumo_gap_eV": {"r²SCAN+rVV10": 4.18, "HSE06-D3(BJ)": 5.28}}, {"state": "the adsorbed complex", "is": "a minimum off the path, the lowest that was found with the gas whole, which may lie at another site", "energy_eV": -0.97, "lengths_Å": {"Mo82–Cl86": 2.27, "Mo82–O72": 2.19, "O84–H65": 1.84}, "stiff_vibrations_per_cm": [3329], "bonded_neighbours_Å": {"H65": "O64 0.97", "O72": "H73 0.99, Si50 1.74, Mo82 2.19", "Mo82": "O84 1.69, O83 1.72, O72 2.19, Cl86 2.27, Cl85 2.31", "O84": "Mo82 1.69", "Cl86": "Mo82 2.27"}, "loewdin_charges_e": {"H65": 0.41, "O72": -0.7, "Mo82": 1.61, "O84": -0.43, "Cl86": -0.25, "mean of all atoms": 0.04}, "gap_eV": {"r²SCAN+rVV10": 0.06, "HSE06-D3(BJ)": 0.67}, "dipole_e_Å": -0.13}, {"state": "the path's start", "is": "a minimum", "energy_eV": -0.93, "lengths_Å": {"H73–Cl86": 2.52, "Mo82–O72": 2.21, "O72–H73": 0.98, "Mo82–Cl86": 2.31}}, {"state": "the saddle", "is": "a saddle", "energy_eV": -0.1, "lengths_Å": {"H73–Cl86": 1.45, "Mo82–O72": 1.97, "O72–H73": 1.36, "Mo82–Cl86": 2.64}, "angles_deg": {"O72–H73–Cl86": 139, "Mo82–Cl86–H73": 64, "H73–O72–Mo82": 89, "Cl86–Mo82–O72": 68}, "imaginary_wavenumber_per_cm": 712, "stiff_vibrations_per_cm": [1527], "bonded_neighbours_Å": {"O72": "Si50 1.72, Mo82 1.97", "H73": "Cl86 1.45", "Mo82": "O84 1.68, O83 1.71, O72 1.97, Cl85 2.27, Cl86 2.64", "Cl86": "H73 1.45, Mo82 2.64"}, "loewdin_charges_e": {"O72": -0.71, "H73": 0.29, "Mo82": 1.65, "Cl86": -0.22, "mean of all atoms": 0.04}, "gap_eV": {"r²SCAN+rVV10": 0.38, "HSE06-D3(BJ)": 0.99}, "dipole_e_Å": -0.06}, {"state": "the path's end", "is": "a minimum", "energy_eV": -0.77, "lengths_Å": {"H73–Cl86": 1.34, "Mo82–O72": 1.84, "O72–H73": 2.94, "Mo82–Cl86": 3.0}, "stiff_vibrations_per_cm": [2108], "bonded_neighbours_Å": {"O72": "Si50 1.69, Mo82 1.84", "H73": "Cl86 1.34", "Mo82": "O84 1.69, O83 1.72, O72 1.84, Cl85 2.27", "Cl86": "H73 1.34"}, "loewdin_charges_e": {"O72": -0.68, "H73": 0.27, "Mo82": 1.67, "Cl86": -0.22, "mean of all atoms": 0.04}, "gap_eV": {"r²SCAN+rVV10": 1.05, "HSE06-D3(BJ)": 1.65}, "dipole_e_Å": -0.23}, {"state": "the surface after the step", "is": "a minimum", "lengths_Å": {"Mo82–O72": 1.82}, "bonded_neighbours_Å": {"O72": "Si50 1.70, Mo82 1.82", "Mo82": "O84 1.69, O83 1.71, O72 1.82, Cl85 2.25"}, "loewdin_charges_e": {"O72": -0.66, "Mo82": 1.69, "mean of all atoms": 0.04}, "gap_eV": {"r²SCAN+rVV10": 0.9, "HSE06-D3(BJ)": 1.44}, "band_edges_from_the_vacuum_eV": {"r²SCAN+rVV10": {"highest_filled": -4.96, "lowest_empty": -4.05}, "HSE06-D3(BJ)": {"highest_filled": -5.25, "lowest_empty": -3.81}}, "dipole_e_Å": -0.03}, {"state": "the leaving gas", "is": "a molecule of HCl", "lengths_Å": {"H73–Cl86": 1.28}, "stiff_vibrations_per_cm": [2970], "bonded_neighbours_Å": {"H73": "Cl86 1.28", "Cl86": "H73 1.28"}, "loewdin_charges_e": {"H73": 0.28, "Cl86": -0.19, "mean of all atoms": 0.05}, "homo_lumo_gap_eV": {"r²SCAN+rVV10": 7.77, "HSE06-D3(BJ)": 8.29}}]}, "structures": {"about": "Positions in Å of the reacting groups and the atoms that hold them, with the vacuum along +z. The slab is periodic in its plane, so two bonded atoms may be printed a cell apart. The minima and saddles are r²SCAN+rVV10's.", "the path's start": "Si50 5.86 7.77 14.51; O72 6.27 7.82 16.20; H73 7.24 7.79 16.34; Mo82 5.14 7.76 18.09; O83 4.11 8.87 17.30; O84 4.68 6.18 17.68; Cl85 4.31 7.90 20.20; Cl86 7.28 8.19 18.83", "the saddle": "Si50 5.81 7.75 14.54; O72 6.03 7.70 16.24; H73 7.08 7.24 16.96; Mo82 4.97 7.76 17.90; O83 3.86 8.92 17.33; O84 4.12 6.31 17.95; Cl85 5.15 8.46 20.06; Cl86 7.45 6.98 18.34", "the path's end": "Si50 5.82 7.79 14.48; O72 6.00 7.89 16.15; H73 8.62 7.20 17.29; Mo82 5.19 7.92 17.80; O83 3.77 8.81 17.46; O84 4.65 6.36 18.17; Cl85 5.98 9.09 19.58; Cl86 7.89 6.70 18.30"}, "run_times": ["search for the step's paths with the learned potential PET-MAD and D3(BJ) (86 atoms): 3,514 s on 16 vCPUs (AMD EPYC).", "first guesses at the step's saddles with the learned potential PET-MAD and D3(BJ) (86 atoms): 296 s on 16 vCPUs (AMD EPYC).", "searches for saddles and their ends with a learned potential, and not DFT, 3 runs (86 atoms): 22 to 134 s each on one shared H100.", "turning groups about their bonds, with no energies: 2 s on 4 vCPUs (AMD EPYC).", "relaxations with a learned potential, and not DFT, 2 runs (84 to 86 atoms): 17 to 20 s each on one shared H100.", "checks of the proposed structures with the learned potential PET-MAD and D3(BJ), 2 runs (86 atoms): 35 to 190 s each on 8 vCPUs (AMD EPYC).", "r²SCAN+rVV10 relaxation in our DFT code, with the learned potential PET-MAD choosing the steps, 11 runs (81 to 86 atoms): 52 to 98 s each on 16 vCPUs (AMD EPYC).", "r²SCAN+rVV10 single point in our DFT code, with a search for lower electronic states, 14 runs (81 to 86 atoms): 83 to 373 s each on 16 vCPUs (AMD EPYC, Intel Xeon).", "r²SCAN+rVV10 relaxation of a molecule in our DFT code, with the learned potential PET-MAD choosing the steps, 2 runs (2 to 5 atoms): 17 to 21 s each on 8 vCPUs (AMD EPYC, Intel Xeon).", "r²SCAN+rVV10 single point of a molecule in our DFT code, with a search for lower electronic states, 2 runs (2 to 5 atoms): 25 to 28 s each on 8 vCPUs (AMD EPYC).", "r²SCAN+rVV10 search for saddles and their ends in our DFT code, with the learned potential PET-MAD choosing the steps (86 atoms): 1,753 s on 16 vCPUs (AMD EPYC).", "search for the lowest product with the learned potential PET-MAD and D3(BJ) (86 atoms): 316 s on 16 vCPUs (Intel Xeon).", "rev-vdW-DF2 single point of a molecule in our DFT code, with a search for lower electronic states, 2 runs (2 to 5 atoms): 18 to 32 s each on 8 vCPUs (AMD EPYC, Intel Xeon).", "RPBE single point of a molecule in our DFT code, with a search for lower electronic states, 2 runs (2 to 5 atoms): 9 to 11 s each on 8 vCPUs (AMD EPYC, Intel Xeon).", "HSE06-D3(BJ) single point of a molecule in our DFT code, with a search for lower electronic states, 2 runs (2 to 5 atoms): 18 to 19 s each on 8 vCPUs (AMD EPYC, Intel Xeon).", "rev-vdW-DF2 single point in our DFT code, with a search for lower electronic states (81 atoms): 50 s on 16 vCPUs (AMD EPYC).", "RPBE single point in our DFT code, with a search for lower electronic states (81 atoms): 39 s on 16 vCPUs (AMD EPYC).", "HSE06-D3(BJ) single point in our DFT code, with a search for lower electronic states (81 atoms): 15 s on one H200.", "rev-vdW-DF2 single points on 4 structures in our DFT code, with a search for lower electronic states (86 atoms): 403 s on 16 vCPUs (AMD EPYC).", "RPBE single points on 4 structures in our DFT code, with a search for lower electronic states (86 atoms): 638 s on 16 vCPUs (Intel Xeon).", "HSE06-D3(BJ) single points on 4 structures in our DFT code, with a search for lower electronic states (86 atoms): 75 s on one H200.", "r²SCAN+rVV10 force constants by finite differences in our DFT code, 5 runs (81 to 86 atoms): 197 to 720 s each on 16 vCPUs (AMD EPYC, Intel Xeon).", "r²SCAN+rVV10 force constants by finite differences in our DFT code, 2 runs (2 to 5 atoms): 34 to 70 s each on 8 vCPUs (AMD EPYC, Intel Xeon).", "single points of a molecule or a capped cluster in HSE06-D3(BJ), ωB97M-V, r²SCAN+rVV10, in a triple-zeta basis, in our DFT code, 7 runs (2 to 11 atoms): 4 to 25 s each on 8 vCPUs (AMD EPYC, Intel Xeon).", "CCSD(T) of a molecule or a capped cluster in a triple-zeta basis, with MP2 in a quadruple-zeta one, in our DFT code, 2 runs (2 to 6 atoms): 7 to 13 s each on 8 vCPUs (Intel Xeon).", "CCSD(T) of a molecule or a capped cluster in a triple-zeta basis, with MP2 in a quadruple-zeta one, in our DFT code, 5 runs (5 to 11 atoms): 16 to 103 s each on 16 vCPUs (AMD EPYC, Intel Xeon)."]}